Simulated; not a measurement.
{"formula": "Mn2Al9", "space_group": "P2_1/c", "property": "surface energy and work function", "of": {"face": "(0 1 0)", "termination": "half a plane of Al, with Al at 0.32 Å, MnAl at 0.88 Å, Al at 1.24 Å, Al at 1.61 Å, Al at 1.98 Å, MnAl at 2.34 Å, Al at 2.90 Å, 2 Al at 3.24 Å and Al at 3.59 Å beneath it as cut"}, "method": {"name": "r²SCAN on a slab", "program": "dft", "known_error": "In our r²SCAN tests on four faces of Fe and Ni, work functions were 0.25 to 1.0 eV too low, and Fe's mean surface energy matched measurement; other magnets' are untested."}, "notes": ["The slab was started in the crystal's magnetic order, and no other was tried at the face.", "The surface stress is rough: in our test on one face of a metal, it went from 0.8 to 1.9 N/m with the mesh and the thickness.", "The moments are sizes, for each element's outermost atoms, however deep those lie. Each is within a sphere whose radius is about 0.4 of its atom's shortest bond, so a change in that bond at the face changes the value by that alone.", "The cut leaves half of one plane on each side, and a face that ends in a whole plane can have very different values.", "The cut breaks 38.6 Al–Al (2.69 to 3.12 Å) and 11.6 Mn–Al (2.51 to 2.63 Å) bonds per nm², for the two new faces together.", "The slab is bare and stoichiometric. A learned potential (PET-OMat) chose its cut and starting positions, from which r²SCAN relaxed it. A reconstruction may have been missed, and no other thickness was tried.", "The remaining notes are on the crystal's structure and ground state.", "r²SCAN can give a metal moments that are too large, or that the real one lacks, and can choose the wrong order."], "caution": "Some of these results are doubtful; see the notes after them.", "values": {"surface_energy_J_per_m2": 1.35, "work_function_eV": 4.47, "tensile_surface_stress_averaged_over_directions_N_per_m": 0.8, "outer_atoms_move_out_from_slab_middle_A": {"Al": 0.18}, "moment_within_spheres_of_topmost_atoms_μB": {"Mn": 3.33}, "their_moment_within_spheres_in_the_crystal_μB": {"Mn": 2.04}}, "structure": {"cell": {"a": 6.347, "b": 6.541, "c": 8.338, "beta": 101.89}, "sites": [["Mn", "4e", 0.2881, 0.1106, 0.8746], ["Al", "2a", 0, 0, 0], ["Al", "4e", 0.0662, 0.6977, 0.2227], ["Al", "4e", 0.2145, 0.1123, 0.5633], ["Al", "4e", 0.3626, 0.7459, 0.4909], ["Al", "4e", 0.3925, 0.0568, 0.2327]], "relaxed_in": "r²SCAN", "starting_structure": "a guess, made by putting other elements into another crystal's structure, and relaxing or resizing it with learned potentials", "slab": {"atoms": 44, "thickness_A": 13.1, "surface_cell": {"a": 6.35, "b": 8.34, "gamma": 78.1}}}, "ground_state": {"method": "r²SCAN", "program": "dft", "energy_above_hull_meV_per_atom": 97, "magnetic_order": "antiferromagnetic"}, "notes_on_the_results": {"notes": ["Another cut of this face gives 1.32 J/m², as the mean of its two sides.", "Another cut of this face, which the learned potential puts about as low or lower, wasn't calculated to the end or failed a check.", "The remaining notes are on the crystal's structure and ground state.", "The crystal's relaxation moved far from the starting structure."]}, "run_times": {"this_property": ["The learned potential PET-OMat, first guess at the structure, which DFT may not use (22 atoms): 10 s on 4 vCPUs (Intel Xeon).", "The learned potential PET-OMat, screening and relaxations of candidate slabs, 4 runs: from 98 s (at most 200 atoms, 1 face) to 4.8 min (at most 96 atoms, 12 faces) on 16 vCPUs, summing to 10 min.", "r²SCAN relaxation in a fixed cell, 6 runs (spin-polarised, cell with vacuum): from 2.3 min (44 atoms, 36 k-points, 5 steps) to 6.0 min (88 atoms, 15 k-points, 13 steps) on 16 vCPUs, summing to 23 min.", "r²SCAN single point, 11 runs (spin-polarised): from 71 s (22 atoms, 648 k-points) to 19 min (88 atoms, 45 k-points, cell with vacuum) on 16 vCPUs, summing to 53 min.", "Together these used 23 vCPU-hours.", "These runs were for 6 cuts of its faces together."]}}